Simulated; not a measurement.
{"material": "amorphous SiO₂/largely crystalline HfO₂ with an oxide layer of 75% Mo and 25% Te", "family": "dipole layers between amorphous silica and largely crystalline hafnia", "design": {"dopant": "Te", "codopant": "Mo", "share": 75}, "added_cations_1e14_per_cm2": {"Mo": 5.44, "Te": 1.81}, "method": "Learned potentials made this structure. NEP89 quenched the two films, and PET-MAD relaxed them, and then, with every mass set to 25 u, melted the middle of the stack at 5000 K, held it at 3200 K for 4.5 ps, cooled it to 1400 K in 9 ps and then to 100 K, and relaxed it. r²SCAN at 500 eV (PAW, Γ point, dipole correction) then relaxed it for up to 12 steps, towards 0.12 eV/Å. Atoms tagged 0 stayed where the potentials put them, and those tagged 2 moved as one body. The undoped stacks' and crystalline oxides' values were calculated beforehand in the DFT code, with the same PAW files. A threshold shift is the vacuum step of a blank, which is the same stack with a layer of HfO₂, less this stack's.", "check_against_measurements": "This method missed its check: for six elements, differences between mean shifts were 0.32 V off, where 0.25 was allowed and predicting no change gives 0.44. That supports a large change's direction, and not its size. The other quantities are unchecked. No measured shift was compared for Mo. No measured shift was compared for Te.", "limits": "There is no silicon channel, gate metal or fixed charge, and the layer was put at the interface by hand. The potentials have no explicit long-range electrostatics. PET-MAD's energies favour large dipoles more than r²SCAN's do, so it probably exaggerates differences between layers. The slab's free faces can set its gap. The melt's height is fixed by an assumed volume for each oxide, which the added thickness mostly repeats.", "note": "This is one small glass. Its step scatters from glass to glass by 0.6 to 1.2 V, depending on the layer, so only the mean of many is a prediction. A state's shares are as the DFT code divides it among the atoms, and another division would give other shares.", "zero_of_the_shifts": "The blank only adds HfO₂ to HfO₂, which should shift nothing, yet its vacuum step lies 0.26 ± 0.05 V from that of the stack with no layer, for an unknown cause. So the zero of these shifts is unsure by about that much, and those from the blank were mostly more negative than the measured ones.", "threshold_shift_of_all_cells_V": {"mean": -0.479, "standard_error": 0.072, "cells": 123, "mean_from_the_stack_with_no_layer": -0.195}, "r2SCAN": {"vacuum_step_hafnia_less_silica_eV": 0.469, "slab_gap_eV": 2.178, "highest_filled_state_shares": {"O": 0.95, "Si": 0.0, "Hf": 0.05, "Mo": 0.0, "Te": 0.0}, "lowest_empty_state_shares": {"O": 0.35, "Si": 0.01, "Hf": 0.01, "Mo": 0.62, "Te": 0.0}, "threshold_shift_V": -1.746, "largest_force_left_eV_per_angstrom": 0.093, "dopants": {"Mo": {"effective_coordination_number": 4.17, "oxygen_bond_angstrom": 1.803, "share_of_its_oxygens_on_Si": 0.12, "share_of_its_oxygens_on_Hf": 0.46}, "Te": {"effective_coordination_number": 3.67, "oxygen_bond_angstrom": 1.97, "share_of_its_oxygens_on_Si": 0.14, "share_of_its_oxygens_on_Hf": 0.71}}, "Si_O_Si_bridges": 45, "oxygens_on_one_Si": 5, "O_O_bonds": 0}, "structure_from_the_learned_potentials": {"cell_angstrom": [10.5, 10.5, 31.0], "elements": "O O O O O O Si O Si Si Si O O O O O Si Si Si O O O O O O Si Si Si O O O Si O O O O Si O O O O Si O O O O Si Si O O Si Si O O Si O O O O O Si Si Si Si O O O Si O O O Si O O Hf O O Hf Hf Hf O O O Hf O O O O Hf O O O Hf O O Hf O O O O Hf O Hf O O Hf O O O O O O Hf Hf Hf O Hf Hf O O O Hf Hf O Hf O O O Hf O Hf O O O O O O O O Hf Hf O O Hf Mo Mo O O O O O O O O Mo Te O O O O Te Mo O O O Mo O O Mo O O O O O", "tags": "010001100100101110101101100111011110100001101111011100001100000110101010222211121121122122122121222111221222211122111111122211121211212121222211111111111111111111111111111111", "positions_angstrom": [[2.609, 7.785, 8.411], [6.794, 5.543, 11.743], [5.663, 5.964, 8.628], [4.306, 8.141, 6.463], [8.296, 1.01, 6.3], [7.638, 8.241, 11.992], [8.944, 1.911, 11.856], [8.242, 5.737, 7.623], [5.286, 4.387, 8.562], [10.414, 5.817, 13.268], [10.488, 8.053, 6.577], [6.395, 3.799, 7.553], [2.974, 3.158, 11.566], [2.153, 3.563, 5.843], [5.648, 3.83, 10.053], [1.123, 9.779, 9.678], [1.942, 4.398, 11.72], [8.825, 5.439, 6.137], [1.262, 8.194, 9.222], [3.838, 4.085, 7.9], [4.504, 1.38, 10.0], [2.79, 5.787, 11.721], [0.274, 1.742, 6.133], [7.959, 3.105, 11.364], [0.63, 10.153, 12.902], [6.728, 1.001, 6.63], [0.624, 3.317, 6.377], [2.228, 9.966, 12.738], [7.904, 6.868, 9.851], [9.096, 9.603, 10.291], [6.477, 1.127, 8.258], [5.575, 0.346, 9.361], [0.842, 4.497, 12.901], [6.452, 10.125, 10.502], [5.662, 3.366, 12.645], [6.797, 8.0, 7.647], [0.853, 3.05, 9.384], [1.538, 8.068, 6.059], [9.853, 0.628, 8.327], [2.889, 5.972, 6.388], [6.051, 10.086, 6.206], [1.97, 7.199, 11.902], [2.023, 1.965, 9.467], [4.785, 4.361, 5.483], [2.757, 0.588, 11.705], [0.935, 4.246, 10.406], [3.117, 1.764, 10.721], [10.23, 0.105, 9.777], [9.567, 6.902, 5.839], [10.107, 1.671, 10.521], [7.799, 9.69, 11.273], [7.911, 6.695, 11.47], [9.976, 4.324, 5.807], [4.895, 9.647, 8.528], [7.15, 6.618, 8.44], [6.222, 2.207, 5.646], [9.016, 0.002, 14.932], [1.116, 7.307, 10.533], [7.487, 4.775, 5.374], [0.604, 3.731, 7.932], [3.409, 4.463, 6.366], [5.507, 8.925, 7.209], [6.265, 3.812, 5.932], [6.524, 3.972, 11.434], [2.796, 8.552, 12.131], [0.049, 7.833, 8.229], [9.876, 2.185, 13.14], [2.859, 7.511, 6.828], [9.244, 6.084, 12.162], [9.984, 9.557, 6.228], [8.17, 0.52, 12.136], [9.77, 0.587, 6.72], [8.89, 3.653, 23.612], [1.897, 8.904, 23.619], [7.14, 10.318, 24.097], [3.64, 1.258, 25.626], [0.186, 4.8, 21.877], [3.568, 0.788, 20.393], [1.883, 3.364, 21.481], [5.392, 2.405, 25.2], [3.654, 7.514, 21.82], [1.581, 5.158, 16.169], [3.646, 8.949, 25.577], [0.237, 0.725, 20.318], [9.33, 2.233, 19.641], [1.893, 6.182, 23.809], [7.143, 6.508, 25.621], [1.91, 7.125, 20.082], [7.142, 5.068, 24.096], [1.893, 3.654, 23.615], [7.284, 2.204, 14.48], [5.395, 3.651, 23.613], [3.642, 10.317, 24.101], [8.886, 7.315, 19.929], [8.892, 8.902, 23.615], [7.126, 6.104, 20.24], [0.144, 6.508, 25.624], [5.391, 0.93, 23.812], [7.142, 1.259, 25.622], [8.844, 4.84, 20.001], [0.058, 6.142, 20.219], [1.862, 4.615, 19.818], [8.891, 2.405, 25.197], [3.644, 3.7, 25.571], [7.137, 7.556, 21.723], [1.894, 7.653, 25.201], [1.893, 0.932, 23.811], [0.142, 1.26, 25.624], [3.644, 6.506, 25.622], [3.599, 4.79, 21.902], [10.043, 2.353, 15.875], [3.429, 5.697, 18.169], [0.142, 10.319, 24.1], [3.643, 5.068, 24.096], [8.914, 8.678, 21.462], [0.282, 0.803, 18.031], [5.404, 3.432, 21.473], [3.696, 6.082, 20.266], [7.15, 4.756, 21.958], [3.65, 10.054, 21.991], [0.244, 3.741, 17.988], [5.393, 7.654, 25.197], [1.892, 2.405, 25.199], [0.142, 8.95, 25.575], [5.355, 8.607, 21.496], [5.335, 7.254, 19.981], [7.246, 2.246, 21.444], [8.892, 0.929, 23.809], [1.89, 8.578, 21.522], [5.391, 8.902, 23.613], [7.312, 0.616, 15.935], [7.044, 10.128, 21.83], [5.393, 6.18, 23.807], [0.142, 2.232, 21.768], [7.14, 8.951, 25.572], [3.642, 2.269, 21.805], [7.142, 3.702, 25.574], [5.281, 9.989, 19.963], [0.139, 3.701, 25.571], [0.142, 5.069, 24.097], [8.893, 7.654, 25.2], [8.893, 6.181, 23.81], [0.2, 10.02, 22.003], [8.967, 3.446, 21.416], [4.218, 0.394, 15.365], [9.822, 2.224, 17.73], [5.428, 4.763, 20.028], [9.132, 7.561, 16.479], [9.039, 10.086, 20.067], [3.971, 2.086, 14.378], [0.951, 7.061, 13.13], [1.944, 1.957, 19.983], [5.528, 1.698, 16.142], [5.288, 1.948, 19.96], [5.646, 2.962, 14.514], [0.06, 0.963, 14.504], [7.119, 9.464, 17.174], [1.282, 7.922, 15.933], [0.358, 6.359, 18.089], [5.63, 4.426, 15.324], [6.908, 0.747, 20.134], [0.304, 6.621, 16.318], [2.991, 3.081, 17.455], [6.505, 7.251, 15.48], [0.1, 7.518, 21.747], [7.361, 7.676, 16.862], [7.005, 6.486, 18.119], [8.033, 1.737, 17.412], [2.168, 4.501, 17.809], [5.695, 10.01, 14.924], [3.601, 10.479, 16.878], [1.935, 9.958, 20.047], [2.947, 10.165, 14.177], [9.921, 5.775, 14.783]]}, "structure_after_r2SCAN": {"cell_angstrom": [10.5, 10.5, 31.0], "elements": "O O O O O O Si O Si Si Si O O O O O Si Si Si O O O O O O Si Si Si O O O Si O O O O Si O O O O Si O O O O Si Si O O Si Si O O Si O O O O O Si Si Si Si O O O Si O O O Si O O Hf O O Hf Hf Hf O O O Hf O O O O Hf O O O Hf O O Hf O O O O Hf O Hf O O Hf O O O O O O Hf Hf Hf O Hf Hf O O O Hf Hf O Hf O O O Hf O Hf O O O O O O O O Hf Hf O O Hf Mo Mo O O O O O O O O Mo Te O O O O Te Mo O O O Mo O O Mo O O O O O", "tags": "010001100100101110101101100111011110100001101111011100001100000110101010222211121121122122122121222111221222211122111111122211121211212121222211111111111111111111111111111111", "positions_angstrom": [[2.609, 7.785, 8.411], [6.751, 5.615, 11.742], [5.663, 5.964, 8.628], [4.306, 8.141, 6.463], [8.296, 1.01, 6.3], [7.65, 8.298, 11.97], [8.905, 2.023, 11.812], [8.242, 5.737, 7.623], [5.286, 4.387, 8.562], [10.405, 5.868, 13.281], [10.488, 8.053, 6.577], [6.395, 3.799, 7.553], [2.959, 3.228, 11.525], [2.153, 3.563, 5.843], [5.624, 3.86, 10.054], [1.15, 9.818, 9.618], [1.916, 4.462, 11.693], [8.825, 5.439, 6.137], [1.262, 8.22, 9.216], [3.838, 4.085, 7.9], [4.499, 1.443, 9.921], [2.758, 5.854, 11.683], [0.274, 1.742, 6.133], [7.916, 3.202, 11.314], [0.592, 10.29, 12.604], [6.728, 1.001, 6.63], [0.624, 3.317, 6.377], [2.173, 10.06, 12.659], [7.9, 6.879, 9.849], [9.106, 9.664, 10.283], [6.477, 1.127, 8.258], [5.557, 0.363, 9.356], [0.841, 4.562, 12.898], [6.438, 10.144, 10.491], [5.592, 3.43, 12.625], [6.797, 8.0, 7.647], [0.781, 3.038, 9.417], [1.538, 8.068, 6.059], [9.853, 0.628, 8.327], [2.889, 5.972, 6.388], [6.051, 10.086, 6.206], [1.955, 7.271, 11.907], [2.001, 1.999, 9.473], [4.785, 4.361, 5.483], [2.895, 0.637, 11.686], [0.896, 4.274, 10.396], [3.128, 1.83, 10.691], [10.264, 0.146, 9.787], [9.567, 6.902, 5.839], [10.103, 1.796, 10.432], [7.803, 9.749, 11.255], [7.9, 6.74, 11.477], [9.976, 4.324, 5.807], [4.895, 9.647, 8.528], [7.15, 6.618, 8.44], [6.222, 2.207, 5.646], [8.837, 0.146, 14.848], [1.083, 7.375, 10.543], [7.487, 4.775, 5.374], [0.604, 3.731, 7.932], [3.409, 4.463, 6.366], [5.507, 8.925, 7.209], [6.265, 3.812, 5.932], [6.474, 4.043, 11.442], [2.783, 8.62, 12.126], [0.049, 7.833, 8.229], [9.81, 2.308, 13.091], [2.859, 7.511, 6.828], [9.219, 6.114, 12.179], [9.984, 9.557, 6.228], [8.145, 0.624, 12.058], [9.77, 0.587, 6.72], [8.936, 3.912, 23.571], [1.943, 9.164, 23.578], [7.186, 10.577, 24.057], [3.686, 1.518, 25.585], [0.23, 5.049, 21.849], [3.606, 1.042, 20.372], [1.908, 3.61, 21.45], [5.438, 2.664, 25.159], [3.725, 7.759, 21.771], [1.682, 5.373, 16.102], [3.692, 9.209, 25.536], [0.298, 0.943, 20.275], [9.35, 2.492, 19.539], [1.939, 6.442, 23.769], [7.189, 6.768, 25.581], [1.966, 7.346, 20.059], [7.188, 5.327, 24.055], [1.939, 3.914, 23.574], [7.143, 2.294, 14.495], [5.441, 3.91, 23.572], [3.688, 10.576, 24.06], [8.934, 7.562, 19.878], [8.938, 9.161, 23.575], [7.185, 6.35, 20.212], [0.19, 6.768, 25.583], [5.437, 1.19, 23.771], [7.188, 1.519, 25.581], [8.904, 5.073, 19.966], [0.11, 6.384, 20.194], [1.77, 4.815, 19.73], [8.937, 2.665, 25.156], [3.69, 3.959, 25.53], [7.19, 7.81, 21.687], [1.94, 7.913, 25.161], [1.939, 1.191, 23.77], [0.188, 1.519, 25.583], [3.69, 6.766, 25.581], [3.614, 5.034, 21.822], [10.079, 2.453, 15.751], [3.469, 5.901, 18.144], [0.188, 10.578, 24.059], [3.689, 5.327, 24.055], [8.968, 8.929, 21.418], [0.338, 1.012, 17.99], [5.432, 3.684, 21.442], [3.777, 6.353, 20.218], [7.201, 5.009, 21.912], [3.699, 10.295, 21.948], [0.228, 3.92, 17.765], [5.439, 7.914, 25.157], [1.938, 2.664, 25.159], [0.188, 9.21, 25.534], [5.413, 8.864, 21.458], [5.406, 7.519, 19.92], [7.285, 2.496, 21.388], [8.938, 1.188, 23.768], [1.944, 8.814, 21.493], [5.437, 9.162, 23.572], [7.178, 0.723, 15.936], [7.085, 10.393, 21.766], [5.439, 6.439, 23.766], [0.15, 2.478, 21.697], [7.186, 9.21, 25.531], [3.676, 2.515, 21.782], [7.188, 3.961, 25.533], [5.324, 10.252, 19.923], [0.185, 3.961, 25.53], [0.188, 5.329, 24.056], [8.939, 7.914, 25.16], [8.939, 6.44, 23.769], [0.258, 10.269, 21.958], [8.996, 3.708, 21.407], [4.067, 0.471, 15.348], [9.82, 2.39, 17.718], [5.479, 5.016, 20.003], [9.187, 7.719, 16.42], [9.101, 10.338, 20.019], [3.82, 2.194, 14.39], [0.927, 7.121, 13.124], [1.985, 2.201, 19.96], [5.391, 1.775, 16.144], [5.321, 2.203, 19.933], [5.496, 3.037, 14.498], [-0.084, 1.078, 14.503], [7.087, 9.541, 17.14], [1.307, 8.098, 15.854], [0.432, 6.544, 18.04], [5.473, 4.51, 15.288], [6.926, 1.004, 20.09], [0.367, 6.78, 16.269], [2.998, 3.288, 17.493], [6.606, 7.324, 15.4], [0.145, 7.766, 21.708], [7.415, 7.779, 16.803], [7.076, 6.594, 18.063], [8.063, 1.845, 17.291], [2.189, 4.728, 17.786], [5.539, 10.071, 14.942], [3.438, 10.569, 16.857], [1.983, 10.191, 20.014], [2.791, 10.262, 14.158], [9.932, 5.852, 14.802]]}, "run_times": ["melt and quench of 2 cells with the learned potential PET-MAD, 64 runs (174 atoms): 2,649 to 7,517 s each on 4 vCPUs (AMD EPYC, Intel Xeon).", "r²SCAN relaxation, 128 runs (174 atoms): 119 to 996 s each on 16 vCPUs (AMD EPYC, Intel Xeon).", "HSE06 single point, 4 runs (174 atoms): 611 to 1,104 s each on 16 vCPUs (AMD EPYC, Intel Xeon)."]}